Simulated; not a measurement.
{"formula": "C12H16N2O4Se", "space_group": "C2", "property": "relaxed structure and formation energy", "method": {"name": "r²SCAN+rVV10", "program": "dft", "known_error": "On molecular and organic crystals with hydrogen in our tests, none with a Hubbard U, it put 14 formation energies 0.1 eV per atom below their measured enthalpies, and made volumes 5% too small, on average. Its competing phases and elements may have used any of our builds. Put on one zero, their energies agreed within 0.13 meV per atom in nine of ten, but about one magnetic run in fifty ended in another state."}, "notes": ["The hull is built from a list of measured and predicted phases of these elements, in the same method. Most of those were relaxed by a learned potential and then loosely by DFT, which in a few left the potential's cell as it was.", "The formation energy leaves out zero-point energy, which matters with so much hydrogen, and in our tests those of compounds rich in N–H bonds lay 0.06 to 0.19 eV per atom below their measured enthalpies.", "The cohesive energy is relative to free atoms, and not to free molecules.", "An organic compound can lie far above the hull and still keep, since its bonds change only over high barriers.", "The groups are judged by their atoms' distances, and leave out bonds to metals.", "A label such as C1 counts that element's sites, in the structure's order.", "The formation energy is relative to graphite, H₂ molecules, O₂ molecules, N₂ molecules and trigonal Se.", "Our list of phases has no other structure of this formula, so none was compared.", "In a crystal of molecules, the gap in r²SCAN+rVV10 was typically 35 to 45% narrower than by G₀W₀ in our tests."], "structure": {"cell": {"a": 29.053, "b": 6.192, "c": 7.432, "beta": 94.33}, "sites": [["C", "4c", 0.0295, 0, 0.302], ["C", "4c", 0.0508, 0.1832, 0.2392], ["C", "4c", 0.0551, 0.5916, 0.8368], ["C", "4c", 0.056, 0.8328, 0.3803], ["C", "4c", 0.0751, 0.4091, 0.7658], ["C", "4c", 0.0828, 0.7624, 0.9014], ["C", "4c", 0.0987, 0.2007, 0.2548], ["C", "4c", 0.1038, 0.8482, 0.3964], ["C", "4c", 0.1228, 0.3957, 0.7615], ["C", "4c", 0.1247, 0.0327, 0.3336], ["C", "4c", 0.1305, 0.752, 0.8954], ["C", "4c", 0.1498, 0.5678, 0.8265], ["H", "4c", 0.0078, 0.9861, 0.7096], ["H", "4c", 0.018, 0.6026, 0.8407], ["H", "4c", 0.0304, 0.3129, 0.1759], ["H", "4c", 0.0396, 0.6893, 0.4296], ["H", "4c", 0.0538, 0.2767, 0.7128], ["H", "4c", 0.0674, 0.9044, 0.9576], ["H", "4c", 0.1158, 0.3425, 0.2053], ["H", "4c", 0.1251, 0.7189, 0.4562], ["H", "4c", 0.1393, 0.2537, 0.7099], ["H", "4c", 0.1525, 0.8844, 0.9425], ["H", "4c", 0.1875, 0.0476, 0.4876], ["H", "4c", 0.1869, 0.1811, 0.2861], ["H", "4c", 0.1902, 0.9155, 0.2879], ["H", "4c", 0.209, 0.5254, 0.6911], ["H", "4c", 0.2125, 0.4284, 0.9055], ["H", "4c", 0.2163, 0.6889, 0.8691], ["O", "4c", 0.2062, 0.0356, 0.7003], ["O", "4c", 0.213, 0.5268, 0.4665], ["O", "4c", 0.2194, 0.3327, 0.148], ["O", "4c", 0.2202, 0.7646, 0.1669], ["N", "4c", 0.1743, 0.0468, 0.3509], ["N", "4c", 0.1996, 0.5515, 0.8217], ["Se", "4c", 0.2369, 0.5419, 0.2743]], "relaxed_in": "r²SCAN+rVV10", "before_relaxation": {"source": "a measured one from the Crystallography Open Database", "space_group": "C2", "cell": {"a": 29.181, "b": 6.363, "c": 7.509, "beta": 94.99}, "sites": [["C", "4c", 0.0314, 0, 0.2944], ["C", "4c", 0.0528, 0.1746, 0.2276], ["C", "4c", 0.0572, 0.5673, 0.8253], ["C", "4c", 0.0577, 0.842, 0.3756], ["C", "4c", 0.0785, 0.3928, 0.7567], ["C", "4c", 0.0834, 0.7367, 0.8928], ["C", "4c", 0.1005, 0.1896, 0.2408], ["C", "4c", 0.1051, 0.8527, 0.3915], ["C", "4c", 0.1253, 0.3895, 0.7541], ["C", "4c", 0.1262, 0.029, 0.3239], ["C", "4c", 0.1306, 0.7325, 0.8874], ["C", "4c", 0.1512, 0.5576, 0.8197], ["H", "4c", 0.0015, 0.9897, 0.7159], ["H", "4c", 0.0243, 0.5706, 0.8261], ["H", "4c", 0.0345, 0.2857, 0.1718], ["H", "4c", 0.0428, 0.7219, 0.4221], ["H", "4c", 0.0605, 0.2753, 0.7114], ["H", "4c", 0.0688, 0.8556, 0.9426], ["H", "4c", 0.1153, 0.3092, 0.1932], ["H", "4c", 0.1232, 0.7413, 0.4479], ["H", "4c", 0.1401, 0.2698, 0.7064], ["H", "4c", 0.149, 0.8502, 0.9304], ["H", "4c", 0.1853, 0.0809, 0.4492], ["H", "4c", 0.1847, 0.1328, 0.265], ["H", "4c", 0.1873, 0.9191, 0.3198], ["H", "4c", 0.2079, 0.5762, 0.7069], ["H", "4c", 0.2113, 0.4298, 0.8502], ["H", "4c", 0.2133, 0.6489, 0.8864], ["O", "4c", 0.2074, 0.03, 0.6911], ["O", "4c", 0.2119, 0.5394, 0.4612], ["O", "4c", 0.2184, 0.3391, 0.1534], ["O", "4c", 0.2225, 0.7562, 0.1627], ["N", "4c", 0.1758, 0.0417, 0.3412], ["N", "4c", 0.2009, 0.5526, 0.8154], ["Se", "4c", 0.2365, 0.5417, 0.2749]]}}, "values": {"formation_energy_eV_per_atom": -0.239, "energy_above_hull_meV_per_atom": 235, "cohesive_energy_eV_per_atom": 4.63, "band_gap_eV": 4.26, "gap_is_direct": true, "least_direct_gap_eV": 4.26, "density_g_per_cm3": 1.65, "volume_Å3_per_atom": 9.52, "magnetic_order": "none", "covalent_groups_of_non_metals_per_formula_unit": {"C6H8N": 2, "SeO4": 1}, "dimensions_of_bonding": 0, "is_polar": true, "nearest_neighbours_Å": {"H–N": 1.03, "C–H": 1.08, "C–C": 1.39, "H–O": 1.6, "O–Se": 1.64}, "neighbours": {"C1, C2, C3, C4, C5, C6, C7, C8, C9 and C11": "1 H at 1.08 to 1.09 Å and 2 C at 1.39 Å (C–C–C 119 to 120°)", "C10 and C12": "2 C at 1.39 Å and 1 N at 1.44 to 1.45 Å", "H1, H2, H3, H4, H5, H6, H7, H8, H9 and H10": "1 C at 1.08 to 1.09 Å", "H11, H12, H13 and H14": "1 N at 1.04 to 1.06 Å, facing 1 O at 1.60 to 1.72 Å (N–H···O 160 to 177°)", "H15": "1 N at 1.04 Å, facing 1 O at 1.89 Å (N–H···O 144°)", "H16": "1 N at 1.03 Å, facing 1 O at 2.08 Å (N–H···O 137°)", "O1 and O4": "1 H at 1.60 to 1.63 Å (bonded to another atom) and 1 Se at 1.65 Å", "O2 and O3": "1 Se at 1.64 to 1.66 Å", "N1 and N2": "3 H at 1.03 to 1.06 Å and 1 C at 1.44 to 1.45 Å", "Se": "4 O (1 at 1.64, 2 at 1.65 and 1 at 1.66 Å) [SeO₄ tetrahedron]"}, "lowest_mixture_of_other_formulas": [{"formula": "C", "share_of_atoms": 0.331}, {"formula": "NH3·H2O", "space_group": "Pbca", "share_of_atoms": 0.32, "formation_energy_eV_per_atom": -0.675}, {"formula": "H2O", "space_group": "R-3", "share_of_atoms": 0.206, "formation_energy_eV_per_atom": -1.067, "structure_is_from": "the Materials Project"}, {"formula": "(NH4)2Se5", "space_group": "P2_1/c", "share_of_atoms": 0.086, "formation_energy_eV_per_atom": -0.278, "structure_is_by_analogy": true}, {"formula": "CH4", "space_group": "I-43m", "share_of_atoms": 0.057, "formation_energy_eV_per_atom": -0.258, "structure_is_from": "the Materials Project"}], "energy_above_that_mixture_meV_per_atom": 235}, "measured": ["Measured at 120 K: a = 29.181 Å, b = 6.363 Å, c = 7.509 Å and β = 94.99° (CrystEngComm, 2011; COD 7206001). The relaxed volume is 4.0% smaller. In the measured cell, the relaxed fractional coordinates put every atom but H within 0.17 Å of its measured place, and every H within 0.42 Å. A measured place of H is often rough, above all where it was found with X-rays, which hardly see H and put it too near the atom that it is bonded to."], "notes_on_the_results": {"notes": ["DFT reaches this structure both by itself and after a learned potential has taken the relaxation's first steps. No distortion of lower symmetry was looked for, except any that an order of spins or orbitals brings, so the crystal may be unstable against one.", "The strongest bonds, judged by their lengths, form separate C₆H₈N and SeO₄ groups, and the shortest contact between those is H–O at 1.60 Å. Between atoms other than H it is O–N at 2.64 Å.", "No moments survive from a start with parallel spins.", "The band gap is direct, at the zone-boundary point k = (1, 0, 0). Here k is in the reciprocal axes of the conventional cell."]}, "run_times": {"relaxation_and_ground_state": ["The learned potential PET-MAD, first guess at the structure, which DFT may not use (70 atoms): 53 s on 4 vCPUs (AMD EPYC).", "r²SCAN+rVV10 single point, 2 runs (70 atoms, 15 k-points, spin-polarised): 19 to 34 s each on 16 vCPUs.", "r²SCAN+rVV10 relaxation, 3 runs (70 atoms): from 20 s (9 k-points, 11 steps) to 40 s (15 k-points, 11 steps) on 16 vCPUs (AMD EPYC), summing to 86 s.", "r²SCAN+rVV10 single point with band energies, 2 runs (70 atoms, 15 k-points): 23 s (bands at 5 k-points) and 49 s (bands at 44 k-points) on 16 vCPUs.", "Together these used 60 vCPU-minutes."]}}